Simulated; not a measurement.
{"formula": "C4H4ON2S", "space_group": "P-1", "property": "electric field gradients and quadrupole couplings", "method": {"name": "r²SCAN+rVV10", "program": "dft", "known_error": "In our tests on 74 crystals, 83 quadrupole couplings of various elements lay typically 10% from the measured ones, and within 25% four times in five, though small ones can be far off."}, "notes": ["The gradients are for atoms at rest. Vzz is the tensor's principal value of largest size. A coupling is the size of eQVzz/h, for the isotope's tabulated quadrupole moment Q (Stone, IAEA, INDC(NDS)-0833, 2021). A site's number counts its element's sites in the structure's order.", "Our tests had no ²H, and no ¹⁴N in a molecule. Where water or a CH₃, NH₃ or NH₄ group turns, a measured coupling is an average, and can be far smaller.", "The remaining notes are on the crystal's structure and ground state.", "In a crystal of molecules, the gap in r²SCAN+rVV10 was typically 35 to 45% narrower than by G₀W₀ in our tests."], "caution": "Some of these results are doubtful; see the notes after them.", "structure": {"cell": {"a": 4.211, "b": 5.929, "c": 10.444, "alpha": 105.77, "beta": 94.18, "gamma": 92.48}, "sites": [["C", "2i", 0.0635, 0.3559, 0.1992], ["C", "2i", 0.1354, 0.6779, 0.3974], ["C", "2i", 0.2102, 0.4484, 0.3231], ["C", "2i", 0.2173, 0.3011, 0.7947], ["H", "2i", 0.1015, 0.1822, 0.1376], ["H", "2i", 0.1427, 0.0471, 0.6149], ["H", "2i", 0.2631, 0.6014, 0.9494], ["H", "2i", 0.3781, 0.3529, 0.3682], ["O", "2i", 0.2478, 0.781, 0.5121], ["N", "2i", 0.0832, 0.2122, 0.6684], ["N", "2i", 0.1435, 0.5213, 0.8575], ["S", "2i", 0.4551, 0.1468, 0.8708]], "relaxed_in": "r²SCAN+rVV10", "starting_structure": "a measured one from the Crystallography Open Database"}, "values": {"sites": {"C1": {"Vzz_1e21_V_per_m2": -3.75, "asymmetry": 0.7}, "C2": {"Vzz_1e21_V_per_m2": -3.16, "asymmetry": 1.0}, "C3": {"Vzz_1e21_V_per_m2": 1.67, "asymmetry": 0.75}, "C4": {"Vzz_1e21_V_per_m2": 2.36, "asymmetry": 0.79}, "H1": {"Vzz_1e21_V_per_m2": 2.82, "asymmetry": 0.08, "isotope": "2H", "quadrupole_coupling_size_MHz": 0.195, "highest_NQR_line_MHz": 0.15}, "H2": {"Vzz_1e21_V_per_m2": 2.46, "asymmetry": 0.2, "isotope": "2H", "quadrupole_coupling_size_MHz": 0.17, "highest_NQR_line_MHz": 0.136}, "H3": {"Vzz_1e21_V_per_m2": 2.78, "asymmetry": 0.2, "isotope": "2H", "quadrupole_coupling_size_MHz": 0.192, "highest_NQR_line_MHz": 0.153}, "H4": {"Vzz_1e21_V_per_m2": 2.71, "asymmetry": 0.08, "isotope": "2H", "quadrupole_coupling_size_MHz": 0.188, "highest_NQR_line_MHz": 0.144}, "O": {"Vzz_1e21_V_per_m2": -13.8, "asymmetry": 0.43, "isotope": "17O", "quadrupole_coupling_size_MHz": 8.53, "highest_NQR_line_MHz": 2.48}, "N1": {"Vzz_1e21_V_per_m2": -4.75, "asymmetry": 0.8, "Vzz_axis": "at 88° to the line to its nearest atom, an H", "isotope": "14N", "quadrupole_coupling_size_MHz": 2.35, "highest_NQR_line_MHz": 2.23}, "N2": {"Vzz_1e21_V_per_m2": -5.18, "asymmetry": 0.57, "Vzz_axis": "at 90° to the line to its nearest atom, an H", "isotope": "14N", "quadrupole_coupling_size_MHz": 2.56, "highest_NQR_line_MHz": 2.28}, "S": {"Vzz_1e21_V_per_m2": 21.0, "asymmetry": 0.61, "isotope": "33S", "quadrupole_coupling_size_MHz": 35.3, "highest_NQR_line_MHz": 18.7}}}, "ground_state": {"method": "r²SCAN+rVV10", "program": "dft", "energy_above_hull_meV_per_atom": 139, "magnetic_order": "none"}, "notes_on_the_results": {"notes": ["By Löwdin's projections, N1's p orbital along the axis of Vzz holds 1.50 electrons, and the two across it 1.26 each on average; N2's p orbital along the axis of Vzz holds 1.50 electrons, and the two across it 1.25 each on average. These counts move charge from anions to cations, so they compare only between sites with like neighbours, and to about 0.03 electron. In our tests such counts followed large changes of a gradient, but not always those of about 10%.", "Where the asymmetry is near 1, Vzz's sign and axis say little.", "The remaining notes are on the crystal's structure and ground state.", "Another structure of this formula, a measured one (COD 4506048) in space group P2_1/c, made of separate C₄H₄ON₂S molecules whose atoms are bonded differently, lies 7 meV per atom below the crystal."]}, "run_times": {"this_property": ["r²SCAN+rVV10 single point with electric field gradients (24 atoms, 180 k-points): 11 s on 16 vCPUs (AMD EPYC).", "r²SCAN+rVV10 single point (24 atoms, 180 k-points): 15 s on 16 vCPUs (AMD EPYC).", "Together these used 6.9 vCPU-minutes."]}}